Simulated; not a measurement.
{"formula": "CaCu4Ag", "space_group": "F-43m", "property": "Bader charges", "method": {"name": "r²SCAN, with Bader's analysis of the density", "program": "our DFT code", "known_error": "In our tests on over 100 crystals, our DFT code's and VASP's mean charges of an element differed by 0.01 e in the median, and by about 0.3 e at most, in perchlorates, where our DFT code's match a calculation with all the electrons."}, "notes": ["A Bader charge is not an oxidation state: in a salt it's usually smaller, and in an alloy it also counts how the atoms share the space.", "Our own script averages the atoms' charges, and gives any maximum of the density on a bond between two like atoms of a non-metal or metalloid to those atoms.", "Electrons between the atoms, as in an electride, count as an atom's unless the density has a maximum there."], "structure": {"cell": {"a": 7.108}, "sites": [["Ca", "4a", 0, 0, 0], ["Cu", "16e", 0.624, 0.624, 0.624], ["Ag", "4c", 0.25, 0.25, 0.25]], "relaxed_in": "r²SCAN", "starting_structure": "a calculated one from the Alexandria database"}, "values": {"mean_charges_e": {"Ca": 1.35, "Cu": -0.25, "Ag": -0.33}, "mean_basin_volumes_Å3": {"Ca": 12.1, "Cu": 14.4, "Ag": 19.9}}, "ground_state": {"method": "r²SCAN", "program": "our DFT code", "energy_above_hull_meV_per_atom": 24, "magnetic_order": "none"}, "run_times": {"this_property": ["Our DFT code, r²SCAN single point with Bader charges (6 atoms, 1,024 k-points): 8 s on 4 vCPUs (AMD EPYC)."]}}